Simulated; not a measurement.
{"molecule": "CdH", "what": "The cross section and rate for the ionisation of cadmium monohydride by electrons, with its polarisability, in the gas", "formula": "HCd", "about": "Each species is calculated as one molecule in vacuum, in its lowest form found. Molecules are chosen to fill series, and some have never been made.", "series": ["The ions of MH, in the gas", "The ions of CdX, in the gas"], "method": {"structure": "The lowest form found of the neutral, a doublet, from starts that the learned potential OrbMol-v2 proposed. It was relaxed in ωB97X-D3(BJ), in PySCF.", "cross_section": "The binary-encounter-Bethe (BEB) model of Kim and Rudd (Phys. Rev. A 50, 3954), a formula with no fitted constant, on the binding and kinetic energies of Hartree–Fock orbitals from PySCF 2.15.1. Those are in def2-TZVP. The level with the largest share (99%) of the orbital that ωB97X-D3(BJ)'s ion lacks is moved to ωB97M-V's vertical ionisation energy, as is any that lies above that, and the others keep Hartree–Fock's energies, which are often too deep. The rates depend strongly on those levels, so they're rougher than the peak. It's the total over all the ions that a collision gives, but leaves out excitation followed by autoionisation. Orbitals of like energies are listed together. Atoms beyond Ne have that basis uncontracted, and SBKJC core potentials, after Huo and Kim (Chem. Phys. Lett. 319, 576). Ionisation from those cores is left out.", "on_G₀W₀'s_levels": "The same sum, on ωB97X-D3(BJ)'s orbitals in that basis, with their binding energies from PySCF's G₀W₀ (density-fitted, by analytic continuation), and with no level moved. Each estimates a band of the photoelectron spectrum, without spin–orbit coupling, though beyond about 20 eV a real band often breaks up into satellites. Levels that DFT puts deeper than 40 eV only keep DFT's energies, and are marked so. A level's make-up is Löwdin's, in the free atoms' orbitals. Each spin has levels of its own, which only roughly stand for the ion's multiplets.", "dipole_and_polarisability": "ωB97M-V without its VV10 term, in PySCF, with all electrons in x2c-TZVPPall and diffuse functions. The polarisability is the electronic part alone, from the dipole in small static fields."}, "checks_against_measurements": ["On 13 measured peak cross sections of main-group molecules (etchants, CO2 and halides of Si, Ga, Ge and Sn), BEB on Hartree–Fock's levels is off by a mean of 1.54 Å² (20.6%), and it misses the limits that were set beforehand (20% in values, 50% in their differences, and 85% of those with the right sign). Its mean signed error is -9.8%, and its largest is 3.71 Å². Its differences between related molecules are 38% off, and 10 of the 11 that are clearly not zero have the right sign. On those 13, BEB on G₀W₀'s levels is off by 22.7%, and misses the limits too. On 7 more (alcohols, oxides of nitrogen and C2H2), which are too few to judge, the two are off by 12.5% and 20.6%, or 16.1% and 19.5% with a rough value for SiMe4.", "The rates, and the cross sections away from the peak, aren't checked.", "On 240 measured photoelectron bands up to 20 eV, of 50 small closed-shell molecules with no metal (matched in order), G₀W₀ is off by a mean of 0.24 eV (1.6%) and at most 1.0 eV, which passes the limit of 3% that was set beforehand. On 58 measured first bands of closed shells, many with heavy atoms, G₀W₀ is off by a mean of 0.15 eV (1.3%) and at most 0.5 eV, which passes the limit of 3% that was set beforehand. Radicals' aren't checked.", "On 16 measured polarisabilities (of hydrides, halides, three metallocenes and OsO4), ωB97M-V is off by a mean of 0.31 Å³ (3.6%), which passes the limit of 6% that was set beforehand, as do its trends. It had no case like this one, so this counts as unchecked."], "vertical_ionisation_energy_eV": {"ωB97M-V": 7.51, "PBE0-D3(BJ)": 7.63, "r²SCAN-D4": 7.76, "B2GP-PLYP-D3(BJ)": 7.62, "CCSD(T)": 7.6}, "Hartree–Fock_orbitals_[binding_eV,kinetic_eV,electrons]": [[7.4, 12.7, 1, "moved to the ionisation energy"], [10.3, 14.9, 1], [12.0, 17.9, 1], [20.5, 106.8, 10], [85.3, 82.2, 6], [129.7, 55.0, 2]], "BEB_cross_section_Å²": {"8 eV": 0.105, "10 eV": 0.541, "12 eV": 1.07, "15 eV": 1.89, "20 eV": 2.8, "30 eV": 4.12, "50 eV": 5.02, "70 eV": 5.12, "100 eV": 4.91, "200 eV": 3.99, "500 eV": 2.47, "1000 eV": 1.55}, "its_peak": {"eV": 65, "Å²": 5.12}, "BEB_rate_coefficient_for_Maxwellian_electrons_m³_per_s": {"kT = 2 eV": {"value": 5.9e-16, "with_the_methods'_highest_and_lowest_ionisation_energies": [5.1e-16, 5.9e-16]}, "kT = 3 eV": {"value": 3e-15, "with_the_methods'_highest_and_lowest_ionisation_energies": [2.7e-15, 3e-15]}, "kT = 5 eV": {"value": 1.3e-14, "with_the_methods'_highest_and_lowest_ionisation_energies": [1.2e-14, 1.3e-14]}, "kT = 10 eV": {"value": 4.8e-14, "with_the_methods'_highest_and_lowest_ionisation_energies": [4.6e-14, 4.8e-14]}}, "on_G₀W₀'s_levels": {"G₀W₀_levels_[binding_eV,kinetic_eV,electrons,make-up]": [[7.5, 15.0, 1, "50% Cd 5s, 34% H 1s"], [10.5, 16.8, 1, "49% H 1s, 46% Cd 5s"], [11.5, 19.8, 1, "52% H 1s, 42% Cd 5s"], [18.0, 105.1, 10, "99% Cd 4d"], [74.3, 82.6, 6, "100% Cd 4p", "DFT's"], [114.6, 55.9, 2, "100% Cd 4s", "DFT's"]], "BEB_cross_section_Å²": {"8 eV": 0.11, "10 eV": 0.521, "12 eV": 1.02, "15 eV": 1.81, "20 eV": 2.86, "30 eV": 4.37, "50 eV": 5.4, "70 eV": 5.54, "100 eV": 5.37, "200 eV": 4.4, "500 eV": 2.74, "1000 eV": 1.71}, "its_peak": {"eV": 67, "Å²": 5.55}, "BEB_rate_coefficient_for_Maxwellian_electrons_m³_per_s": {"kT = 2 eV": 5.7e-16, "kT = 3 eV": 2.9e-15, "kT = 5 eV": 1.3e-14, "kT = 10 eV": 4.9e-14}, "agreement": "Its first level, at 7.46 eV, is 1% below ωB97M-V's vertical ionisation energy without its spin–orbit shift. Its peak is 8% above that on Hartree–Fock's levels, and its rate at kT = 3 eV is 3% below theirs."}, "in_ωB97M-V": {"dipole_moment_D": 0.76, "mean_polarisability_Å³": 7.51}, "atoms_in_ωB97X-D3(BJ)_Å": "Cd 0.000 0.000 0.000; H -1.366 0.457 1.013", "run_times": ["ωB97X-D3(BJ) relaxations of a neutral species, with its vibrations, and its single points in four functionals and with spin–orbit coupling, and its ions at that structure, its Hartree–Fock orbitals and its dipole in small fields, in PySCF (2 atoms): 52 s on 4 vCPUs (AMD EPYC).", "ωB97X-D3(BJ) single points of a neutral and its cation, with the neutral's Hartree–Fock orbitals and G0W0 levels, in PySCF (2 atoms): 10 s on 4 vCPUs (AMD EPYC)."]}